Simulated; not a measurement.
{"series": "Guests put into the same voids of amorphous TiN, in which only the guest changes", "guest": "Cu", "host": "amorphous TiN", "what": "One extra Cu atom, put in turn into each cell's roomiest void and the roomiest that lies 4.5 Å or more from that, and the lowest way that was found out of the place in which it comes to rest. That can be the site of a host atom, which it has pushed away. These are single hops, often uphill or with neighbours moving too, and not a path across the film.", "method": "Plane-wave PAW DFT in our DFT code, in neutral cells at the host's own lattice, with a Gaussian smearing of 0.1 eV and no vibrational terms. r²SCAN relaxed the atoms to about 0.025 eV/Å, and ran climbing-image elastic bands to 0.06, at the one k-point (¼, ¼, ¼) and without the program's default test that a top has only one unstable direction. Its energies are single points with a search for lower electronic states, on a shifted 2×2×2 mesh, with a smooth cutoff centred on 510 eV, and are extrapolated to no smearing. PBEsol and RPBE have the same structures, scaled to the host's volume in that functional, with no relaxation or search of their own, so a very low barrier can come out negative. They start from r²SCAN's state, or for a foreign guest from V to Ni afresh, with a moment on it.", "search": "The learned potential PET-MAD-S 1.6 let the guest fall, up to six times, to any lower state that it found within 2 Å or behind a barrier under 0.3 eV. It then pulled it in up to 16 directions until it rested in a well 2 Å or more away, and relaxed up to six of those paths. r²SCAN ran up to four of the lowest. From r²SCAN's start, the learned potential PET-MAD then made bands to up to 32 points around the guest, and r²SCAN ran up to three of the lowest. Where r²SCAN met a lower start, both searches proposed again from there, for up to six rounds in all. r²SCAN's lowest band from the last start that moves the guest 1.8 Å or more is given, with any that ends in a well preferred.", "definitions": "The solution energy is the cell's with the guest, less the host's and that of an atom of the guest's element. Where the host relaxed to a lower state once the guest was taken out, that state is the reference (host_settled_by_eV). The barrier is the path's top over its start, and the top over the element is the sum of those two. Any settling of the glass along the path counts in its top and end. Where the guest's resting place includes the chief moves of a still lower state, which the same cell reached once a guest was taken out in another run, that one is the reference (host_settled_in_another_run_by_eV). An element's reference is its crystal, relaxed in each functional: face-centred cubic Cu. A rate is (kT/h) exp(−barrier/kT), with that prefactor assumed, for a guest that is already at the start. It ignores the hop back, and so is no rate of diffusion. Neighbours lie within 0.45 Å of the sum of the two covalent radii. Charges and volumes are Bader's, and are null where the program warned of unstable basins at or beside the guest, and for Be, whose charges proved erratic. Moments are Hirshfeld's, and in a host that is otherwise no magnet a small one on the cell alone may be an artefact. atoms_near lists those within 3.6 Å of the guest, by their x, y and z from it in Å. band is at the one k-point, and gives each image's distance of the guest from its start in Å, and its energy in eV. Of the other bands, an unfinished one was usually stopped as too high, so its top is no saddle, and one to no well ends under 0.05 eV below its top. band's_warnings are the program's own codes. estimated_change_at_a_relaxed_volume_eV comes from the pressures and the bulk modulus, and isn't included in any value.", "lab_check": "This missed its check. It rests on three loose measurements of Cu's activation energy, with a mark of 25% on average. The last probably includes the energy of solution, and our mean top over the element is 58% under it. We found no value that we could use for amorphous Ta–N, Ta–Si–N, Ti–Si–N, W–N or a carbide. In 32 scored cases in metallic glasses the same barrier was on average 53% off, and too low in all. So these single hops' barriers and rates shouldn't be taken for those of long-range diffusion. No solution energy was checked.", "known_errors": "Sites differ, so in nitrides and carbides a case's mean solution energy has a standard error of about 0.24 eV (34% of its typical size), and its mean barrier one of 0.23 eV (18%). In other hosts those are 0.16 eV (26%) and 0.18 eV (16%). A missed path leaves a barrier too high, and a missed site leaves a solution energy too high and usually its barrier too low. A settling of the glass that no run exposed counts as binding, and leaves a solution energy too low. The later rounds of the search lowered the first round's top by over 0.1 eV in 161 of 791 voids. In 5% of hops the motion across the top is chiefly the host's, so the barrier of the guest's own step may differ. In 15 cases, a search twice as hard from another seed moved 90 solution energies by a mean of 0.24 eV (31% of their mean size): 22 down and 14 up by over 0.1 eV, and at worst by 2.0. It moved 88 barriers by a mean of 0.29 eV (22% of their mean size): 22 down and 24 up by over 0.1 eV, and at worst by 2.5. It moved those 15 cases' mean barriers by a mean of 0.16 eV (12% of their mean size). Going from the one k-point to the mesh moved 1309 barriers of voids and vacancies by a mean of 0.05 eV (5% of their mean size), and a 3×3×3 mesh then moved 16 voids' barriers by a mean of 0.02 eV (1% of their mean size). VASP's r²SCAN, on the same structures, differed from 23 barriers by a mean of 0.005 eV (0.5% of their mean size). The test of a top's order left 13 voids' barriers unchanged, 12 of them in metallic glasses. Three more, in trial cells of nitrides, gave no comparison, as the repeat found a lower start. No larger cell was tried.", "the_host": {"cells": "2 periodic cells with no surface, chosen from four or five for a low energy and no strong Bragg peak, though so small a cell can be partly ordered or demixed. Learned potentials quenched them from the melt (PET-MAD-S 1.6 at about 700 and 2000 K/ps), with springs to keep hot anions from pairing. The learned PET-MAD-S 1.6 annealed each briefly and kept whichever of 340 or more local disturbances, swaps of unlike atoms among them, lowered it, and r²SCAN relaxed it to about zero stress. Such a glass can still settle further, and a deposited film can be more porous, less pure or crystalline.", "atoms_in_a_cell": {"N": 60, "Ti": 60}, "in_r²SCAN_without_spin": {"density_g_cm3": 4.77, "one_cell's_rough_bulk_modulus_GPa": 200, "states_at_the_Fermi_level_per_eV_and_atom": 0.4, "mean_Bader_charges_e": {"N": -1.73, "Ti": 1.73}}}, "over_the_voids": {"solution_energy_eV": {"count": 4, "mean": {"r²SCAN": 1.27, "PBEsol": 1.0, "RPBE": 1.38}, "r²SCAN's_range": [0.46, 2.07], "r²SCAN's_standard_error": 0.37, "methods'_agreement_beyond_0.05_eV": {"on_each_member's_sign": {"agree": 4, "disagree": 0}, "on_each_pair's_order": {"agree": 6, "disagree": 0}}}, "barrier_eV": {"count": 4, "mean": {"r²SCAN": 1.23, "PBEsol": 1.28, "RPBE": 1.07}, "r²SCAN's_range": [0.78, 1.65], "r²SCAN's_standard_error": 0.2, "methods'_agreement_beyond_0.05_eV": {"on_each_member's_sign": {"agree": 4, "disagree": 0}, "on_each_pair's_order": {"agree": 6, "disagree": 0}}}, "top_over_the_element_eV": {"count": 4, "mean": {"r²SCAN": 2.5, "PBEsol": 2.28, "RPBE": 2.45}, "r²SCAN's_range": [2.12, 3.07], "r²SCAN's_standard_error": 0.21, "methods'_agreement_beyond_0.05_eV": {"on_each_member's_sign": {"agree": 4, "disagree": 0}, "on_each_pair's_order": {"agree": 6, "disagree": 0}}}}, "voids": [{"cell": 1, "solution_energy_eV": {"PBEsol": 0.57, "RPBE": 0.93}, "barrier_eV": {"PBEsol": 1.53, "RPBE": 1.36}, "top_over_the_element_eV": {"PBEsol": 2.1, "RPBE": 2.29}, "end_over_start_eV": {"PBEsol": 1.06, "RPBE": 1.0}, "log10_of_the_hop's_rate_per_s": {"100 °C": {"r²SCAN": -7.0, "PBEsol": -7.8, "RPBE": -5.5, "spread": 2.3}, "400 °C": {"r²SCAN": 2.1, "PBEsol": 1.7, "RPBE": 2.9, "spread": 1.2}}, "in_r²SCAN": {"start's_distance_from_the_void_Å": 0.2, "at_the_start": {"neighbours": {"N": {"count": 3, "shortest_Å": 1.98, "mean_Å": 2.07}, "Ti": {"count": 9, "shortest_Å": 2.5, "mean_Å": 2.79}}, "charge_e": -0.03, "volume_Å³": 13.3, "moment_μB": 0.0, "atoms_near": "N -0.47 -1.93 0.01; N 1.24 0.05 -1.70; N -2.02 0.21 0.58; Ti -1.48 1.99 -0.33; Ti 2.57 -0.26 0.01; Ti 1.18 1.71 1.63; Ti 0.89 -1.94 -1.61; Ti -2.01 -1.35 -1.23; Ti -1.67 -1.58 1.72; Ti 1.05 -2.46 1.27; Ti 1.34 2.17 -1.54; N 2.28 -0.01 1.99; N -2.01 0.99 -2.08; Ti -1.60 1.19 2.44; N 2.66 1.73 0.06; N -0.78 2.83 1.57; N 2.41 -2.44 -0.30; N -0.89 -1.58 -2.98; N -0.16 -2.15 2.88"}, "host_atoms_displaced_over_1_Å_at_the_start": {}, "rise_in_the_cell's_pressure_on_insertion_GPa": 0.81, "estimated_change_at_a_relaxed_volume_eV": {"solution_energy": -0.01, "barrier": -0.02}, "at_the_top": {"neighbours": {"N": {"count": 4, "shortest_Å": 1.97, "mean_Å": 2.25}, "Ti": {"count": 8, "shortest_Å": 2.38, "mean_Å": 2.75}}, "charge_e": 0.08, "volume_Å³": 12.3, "moment_μB": 0.0, "atoms_near": "N 1.87 0.41 0.45; N -0.51 -1.79 1.31; N -0.79 -1.55 -1.52; Ti 0.89 2.21 0.04; Ti 0.70 -2.30 -0.30; Ti -2.11 -1.26 0.15; N -0.36 1.19 2.13; Ti -1.96 1.50 0.96; Ti 2.18 0.11 -1.58; N -2.54 0.47 -0.85; Ti 1.59 0.65 2.51; Ti -1.05 -0.56 2.91; Ti -1.68 2.12 -1.74; N -1.09 3.17 0.10; N 0.95 0.42 -3.25; N -2.83 -0.29 1.90; N 2.05 -2.09 -1.83; N 2.33 2.10 -1.48; Ti 0.53 -1.58 -3.13"}, "moving_most_across_the_top": "the guest", "at_the_end": {"neighbours": {"N": {"count": 3, "shortest_Å": 1.93, "mean_Å": 1.98}, "Ti": {"count": 8, "shortest_Å": 2.46, "mean_Å": 2.69}}, "charge_e": 0.06, "volume_Å³": 12.8, "moment_μB": 0.0}, "jump_Å": 2.34, "neighbours_left_behind": 7, "other_atoms_that_moved_over_1_Å": [], "band": [[0.0, 0.0], [0.3, 0.1], [0.7, 0.52], [1.1, 1.16], [1.6, 1.46], [2.1, 1.19], [2.3, 1.05]], "other_bands'_tops_eV": ["1.46", "2.11 (unfinished)", "2.16 (unfinished)", "3.07 (unfinished)"], "moved_with_spin": false, "rise_in_the_cell's_pressure_from_start_to_top_GPa": 0.48}}, {"cell": 1, "solution_energy_eV": {"r²SCAN": 2.07, "PBEsol": 1.77, "RPBE": 2.15}, "barrier_eV": {"r²SCAN": 1.0, "PBEsol": 0.99, "RPBE": 0.86}, "top_over_the_element_eV": {"r²SCAN": 3.07, "PBEsol": 2.76, "RPBE": 3.01}, "end_over_start_eV": {"r²SCAN": 0.25, "PBEsol": 0.34, "RPBE": 0.14}, "log10_of_the_hop's_rate_per_s": {"100 °C": {"r²SCAN": -0.7, "PBEsol": -0.5, "RPBE": 1.3, "spread": 2.0}, "400 °C": {"r²SCAN": 5.6, "PBEsol": 5.7, "RPBE": 6.7, "spread": 1.1}}, "in_r²SCAN": {"start's_distance_from_the_void_Å": 0.3, "at_the_start": {"neighbours": {"N": {"count": 4, "shortest_Å": 1.94, "mean_Å": 2.07}, "Ti": {"count": 9, "shortest_Å": 2.5, "mean_Å": 2.88}}, "charge_e": 0.44, "volume_Å³": 10.4, "moment_μB": 0.0, "atoms_near": "N 1.52 -0.74 -0.95; N 0.48 1.58 1.18; N -1.53 -0.26 -1.49; N -1.65 -0.65 1.24; Ti 0.14 -0.43 -2.46; Ti -1.42 1.25 1.64; Ti 2.24 0.30 1.17; Ti -0.29 -1.98 1.59; Ti -1.25 1.81 -1.43; N 0.50 1.59 -2.51; N 1.48 -1.36 2.38; N -0.64 -3.07 -0.02; N -2.65 1.80 0.12; Ti -3.20 -0.22 -0.33; Ti 1.46 2.94 0.06; Ti 0.92 -2.89 -1.34; Ti 2.46 1.06 -1.96; N 3.02 1.67 -0.07; Ti -1.94 -2.28 -1.74"}, "host_atoms_displaced_over_1_Å_at_the_start": {}, "rise_in_the_cell's_pressure_on_insertion_GPa": 1.02, "estimated_change_at_a_relaxed_volume_eV": {"solution_energy": -0.02, "barrier": -0.02}, "at_the_top": {"neighbours": {"N": {"count": 3, "shortest_Å": 1.91, "mean_Å": 2.02}, "Ti": {"count": 7, "shortest_Å": 2.39, "mean_Å": 2.81}}, "charge_e": 0.5, "volume_Å³": 11.2, "moment_μB": 0.0}, "moving_most_across_the_top": "the guest", "at_the_end": {"neighbours": {"N": {"count": 2, "shortest_Å": 1.89, "mean_Å": 1.93}, "Ti": {"count": 8, "shortest_Å": 2.4, "mean_Å": 2.69}}, "charge_e": -0.17, "volume_Å³": 13.4, "moment_μB": 0.0}, "jump_Å": 4.04, "neighbours_left_behind": 11, "other_atoms_that_moved_over_1_Å": [], "band": [[0.0, 0.0], [0.5, 0.08], [0.9, 0.26], [1.2, 0.7], [1.7], [2.3, 1.0], [2.8, 1.03], [3.4, 0.89], [3.7, 0.79], [3.9, 0.38], [4.0, 0.26]], "other_bands'_tops_eV": ["1.11", "1.11", "1.63 (unfinished)", "1.72 (unfinished)", "1.72 (unfinished)"], "moved_with_spin": false, "rise_in_the_cell's_pressure_from_start_to_top_GPa": 0.37}}, {"cell": 2, "solution_energy_eV": {"r²SCAN": 0.46, "PBEsol": 0.26, "RPBE": 0.63}, "barrier_eV": {"r²SCAN": 1.65, "PBEsol": 1.77, "RPBE": 1.42}, "top_over_the_element_eV": {"r²SCAN": 2.12, "PBEsol": 2.04, "RPBE": 2.05}, "end_over_start_eV": {"r²SCAN": 1.33, "PBEsol": 1.26, "RPBE": 1.17}, "log10_of_the_hop's_rate_per_s": {"100 °C": {"r²SCAN": -9.5, "PBEsol": -11.0, "RPBE": -6.3, "spread": 4.7}, "400 °C": {"r²SCAN": 0.8, "PBEsol": -0.1, "RPBE": 2.5, "spread": 2.6}}, "host_settled_in_another_run_by_eV": {"r²SCAN": 0.51}, "in_r²SCAN": {"start's_distance_from_the_void_Å": 0.7, "at_the_start": {"neighbours": {"N": {"count": 2, "shortest_Å": 1.93, "mean_Å": 1.95}, "Ti": {"count": 7, "shortest_Å": 2.61, "mean_Å": 2.76}}, "charge_e": -0.15, "volume_Å³": 15.2, "moment_μB": 0.0, "atoms_near": "N -0.38 1.87 0.28; N 1.34 -0.35 -1.40; Ti 2.56 0.52 -0.01; Ti 1.62 -2.04 -0.23; Ti -1.21 -2.12 1.10; Ti -1.46 1.23 1.96; Ti 0.68 2.41 -1.17; Ti 1.44 -0.92 2.36; Ti -2.12 1.64 -1.30; N -2.33 -1.90 -0.49; N -2.28 -0.77 2.08; N 0.71 -2.76 1.45; N -0.54 1.86 -2.58; N 2.57 0.79 2.01; Ti -3.33 -0.43 0.40; N -3.03 1.48 0.58; N 0.01 0.28 3.45; N 2.54 2.51 -0.31"}, "host_atoms_displaced_over_1_Å_at_the_start": {"Ti": 1}, "rise_in_the_cell's_pressure_on_insertion_GPa": 0.65, "estimated_change_at_a_relaxed_volume_eV": {"solution_energy": -0.04, "barrier": -0.21}, "at_the_top": {"neighbours": {"N": {"count": 2, "shortest_Å": 1.84, "mean_Å": 1.88}, "Ti": {"count": 7, "shortest_Å": 2.46, "mean_Å": 2.84}}, "charge_e": 0.42, "volume_Å³": 12.5, "moment_μB": 0.0, "atoms_near": "N 0.64 -1.39 1.02; N -1.44 1.25 0.12; Ti -0.29 1.81 1.65; Ti -2.14 -0.25 -1.26; N -0.53 0.90 -2.38; Ti 2.21 -1.36 -0.37; N 0.91 -1.71 -1.90; Ti -0.11 -2.76 -0.47; Ti 1.64 -0.29 2.33; N 2.34 1.68 -0.78; N -1.96 -2.24 -0.67; N 1.66 1.75 2.06; Ti -1.41 2.54 -1.51; Ti 1.26 2.09 -2.30; Ti 0.50 -0.44 -3.32; Ti -3.13 0.87 1.14; N 3.26 -0.32 1.18; N -0.92 1.08 3.25"}, "moving_most_across_the_top": "the guest", "at_the_end": {"neighbours": {"N": {"count": 3, "shortest_Å": 1.86, "mean_Å": 2.05}, "Ti": {"count": 7, "shortest_Å": 2.42, "mean_Å": 2.8}}, "charge_e": 0.38, "volume_Å³": 12.0, "moment_μB": 0.0}, "jump_Å": 3.67, "neighbours_left_behind": 7, "other_atoms_that_moved_over_1_Å": [], "band": [[0.0, 0.0], [0.3, 0.21], [1.1, 0.36], [1.2, 0.53], [1.2, 0.79], [1.6, 1.41], [2.1, 1.57], [2.7, 1.71], [3.4, 1.41], [3.6, 1.38], [3.7, 1.29]], "other_bands'_tops_eV": ["1.71", "2.27", "3.21 (unfinished)", "3.36 (unfinished)", "3.90 (unfinished)"], "moved_with_spin": false, "rise_in_the_cell's_pressure_from_start_to_top_GPa": 1.94}}, {"cell": 2, "solution_energy_eV": {"r²SCAN": 1.72, "PBEsol": 1.39, "RPBE": 1.81}, "barrier_eV": {"r²SCAN": 0.78, "PBEsol": 0.82, "RPBE": 0.65}, "top_over_the_element_eV": {"r²SCAN": 2.5, "PBEsol": 2.21, "RPBE": 2.46}, "end_over_start_eV": {"r²SCAN": 0.5, "PBEsol": 0.6, "RPBE": 0.35}, "log10_of_the_hop's_rate_per_s": {"100 °C": {"r²SCAN": 2.4, "PBEsol": 1.8, "RPBE": 4.1, "spread": 2.3}, "400 °C": {"r²SCAN": 7.3, "PBEsol": 7.0, "RPBE": 8.3, "spread": 1.3}}, "host_settled_by_eV": {"r²SCAN": 0.24}, "in_r²SCAN": {"start's_distance_from_the_void_Å": 0.7, "at_the_start": {"neighbours": {"N": {"count": 3, "shortest_Å": 1.91, "mean_Å": 1.97}, "Ti": {"count": 8, "shortest_Å": 2.4, "mean_Å": 2.74}}, "charge_e": 0.18, "volume_Å³": 11.7, "moment_μB": 0.0, "atoms_near": "N -1.79 -0.51 -0.42; N 1.55 1.06 0.55; N 0.97 -1.78 -0.22; Ti -0.90 -2.21 0.27; Ti 0.19 1.39 2.00; Ti 2.08 -0.91 1.18; Ti -1.26 0.08 -2.23; Ti 0.75 2.38 -0.72; N -0.66 2.63 0.63; N -0.61 1.92 -2.07; Ti 1.79 -1.28 -1.92; Ti -2.70 -0.14 1.56; N 2.20 0.61 -2.42; Ti -0.50 -1.05 3.12; N -1.53 0.74 2.93; N -0.03 -1.28 -3.17; Ti -2.12 2.56 -0.89; Ti 3.23 1.05 -0.60"}, "host_atoms_displaced_over_1_Å_at_the_start": {}, "rise_in_the_cell's_pressure_on_insertion_GPa": 0.99, "estimated_change_at_a_relaxed_volume_eV": {"solution_energy": -0.04, "barrier": -0.06}, "at_the_top": {"neighbours": {"N": {"count": 3, "shortest_Å": 1.91, "mean_Å": 2.03}, "Ti": {"count": 4, "shortest_Å": 2.38, "mean_Å": 2.63}}, "charge_e": 0.54, "volume_Å³": 11.4, "moment_μB": 0.0, "cell's_moment_μB": 0.2, "atoms_near": "N -1.48 -0.10 1.20; N 1.26 -1.36 0.95; N 0.21 -0.78 -1.93; Ti -0.82 1.16 -1.92; Ti -0.53 -1.68 1.68; N -0.04 2.44 -0.69; Ti 2.30 -0.97 -0.69; N 1.92 1.35 1.80; N 2.60 0.92 -1.17; Ti 1.19 2.79 0.70; Ti -1.66 2.92 0.35; Ti 2.35 -0.57 2.40; N -2.78 1.70 -1.04; N -1.67 -3.00 0.59; Ti 0.49 1.51 3.13; Ti -3.46 0.52 0.49; Ti 1.68 0.31 -3.10; N -0.28 2.95 1.98; Ti -2.05 -2.52 -1.51"}, "moving_most_across_the_top": "the guest", "at_the_end": {"neighbours": {"N": {"count": 2, "shortest_Å": 1.87, "mean_Å": 1.88}, "Ti": {"count": 8, "shortest_Å": 2.37, "mean_Å": 2.9}}, "charge_e": 0.31, "volume_Å³": 12.7, "moment_μB": 0.0}, "jump_Å": 2.25, "neighbours_left_behind": 7, "other_atoms_that_moved_over_1_Å": ["Ti 1.3"], "band": [[0.0, 0.0], [0.3, 0.25], [0.5, 0.32], [0.8, 0.37], [1.4, 0.75], [1.8, 0.62], [2.2, 0.5]], "other_bands'_tops_eV": ["1.37 (to no well)", "1.14 (unfinished)", "1.34 (unfinished)"], "proposed_paths_that_gave_no_band": 1, "moved_with_spin": false, "rise_in_the_cell's_pressure_from_start_to_top_GPa": 0.78}}], "run_times": ["a search for paths on the learned potential PET-MAD-S 1.6 (121 atoms): 1,566 s on 16 vCPUs (Intel Xeon).", "r²SCAN relaxations and elastic bands in our DFT code, for a guest in a void, 10 runs (121 atoms): 35 to 88 s each on one H200.", "searches for saddles and their ends with the learned potential PET-MAD, and not DFT, 5 runs (121 atoms): 1,558 to 3,906 s each on 16 vCPUs (AMD EPYC, Intel Xeon).", "searches for lower electronic states, and single points in r²SCAN, PBEsol and RPBE, in our DFT code, 8 runs (120 to 121 atoms): 30 to 108 s each on one H200.", "a search for paths on the learned potential PET-MAD-S 1.6 (121 atoms): 2,469 s on 4 vCPUs (Intel Xeon).", "r²SCAN relaxation of an element's crystal in our DFT code (1 atoms): 9 s on 8 vCPUs (AMD EPYC).", "PBEsol relaxation of an element's crystal in our DFT code (1 atoms): 7 s on 8 vCPUs (AMD EPYC).", "RPBE relaxation of an element's crystal in our DFT code (1 atoms): 8 s on 8 vCPUs (AMD EPYC)."]}